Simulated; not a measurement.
{"formula": "MnSe", "space_group": "P6_3/mmc", "property": "electronic permittivity and Born charges", "method": {"name": "HSE06 perturbation theory, with the ions held, on the structure from r²SCAN, in its magnetic order", "program": "dft", "known_error": "In our tests of HSE06 on 15 magnetic insulators, beside four in which it gave no value or didn't finish, the electronic permittivity was typically 6% from the measured one, and no crystal's mean error was much over 10%, except in two compounds of Eu, whose values were 20 and 51% too high."}, "notes": ["The indices and the reflectance, at normal incidence, hold well below the gap and above the vibrations, and the polarisability is by Clausius and Mossotti's relation. A single permittivity is a mean over directions, and the single index and the reflectance follow from the mean electronic permittivity. The principal indices are listed lowest first, and the birefringence is their spread.", "Tensors have x along a and y in the plane of a and b, and a Born tensor is that of the atom at its site's listed position, with a row for each direction of the field.", "The structure's stability wasn't tested in HSE06.", "The remaining notes are on the crystal's structure and ground state.", "A real form can lie above another if it is made at high pressure or temperature. DFT can also misrank two forms, as r²SCAN puts rutile above anatase, and hcp Co above bcc.", "The competing phase MnSe in space group F-43m has its ions in tetrahedra, and isn't the usual form, which is rock salt.", "r²SCAN can choose the wrong magnetic order, or give one to a crystal that really has none."], "caution": "Some of these results are doubtful; see the notes after them.", "structure": {"cell": {"a": 3.812, "c": 6.272}, "sites": [["Mn", "2a", 0, 0, 0], ["Se", "2c", "1/3", "2/3", 0.25]], "relaxed_in": "r²SCAN", "starting_structure": "a calculated one from the Materials Project"}, "values": {"electronic_permittivity": 8.47, "refractive_index": 2.91, "principal_refractive_indices": [2.9, 2.9, 2.928], "birefringence": 0.028, "reflectance_below_the_gap": 0.239, "electronic_polarisability_Å3_per_formula_unit": 6.72, "electronic_permittivity_tensor": [[8.41, 0, 0], [0, 8.41, 0], [0, 0, 8.58]], "born_charges_e": [{"site": "Mn", "mean": 2.62, "tensor": [[2.64, 0, 0], [0, 2.64, 0], [0, 0, 2.58]]}, {"site": "Se", "mean": -2.62, "tensor": [[-2.64, 0, 0], [0, -2.64, 0], [0, 0, -2.58]]}]}, "measured": ["Measured on MnSe (α, Fm-3m): electronic permittivity 8 (between 0.1 and 1.0 eV, infrared reflectivity dispersion analysis).", "Measured on MnSe (Fm-3m): refractive index 3.12 (at 589 nm).", "Measured on MnSe (Fm-3m): refractive index 2.83 (extrapolated to infinite wavelength)."], "ground_state": {"method": "r²SCAN", "program": "dft", "energy_above_hull_meV_per_atom": 14, "magnetic_order": "antiferromagnetic"}, "notes_on_the_results": {"notes": ["Where the gap without exact exchange is narrow or closed, as it is here, HSE06's electronic permittivity can be far off.", "The remaining notes are on the crystal's structure and ground state.", "The crystal lies 14 meV per atom above another structure of this formula, a measured one (COD 1010117) in space group F-43m.", "Without a U, the gap in r²SCAN of a compound with moments on an open d shell can be several times too narrow."]}, "run_times": {"this_property": ["HSE06 single point (4 atoms, 75 k-points, spin-polarised): 27 s on 16 vCPUs (Intel Xeon).", "HSE06 DFPT permittivity and Born charges with their ground state (4 atoms, 75 k-points, 600-point k-mesh for the field's response in a reduced basis, 864-point k-mesh for the sum of the electric susceptibility, 32-point k-mesh for the exact exchange in that response, spin-polarised): 5.8 min on 16 vCPUs (AMD EPYC).", "Together these used 99 vCPU-minutes."]}}